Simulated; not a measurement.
{"formula": "MnCu4Zn3", "space_group": "R-3m", "property": "plasma frequency and Fermi velocity", "method": {"name": "r²SCAN", "program": "The DFT code and BoltzTraP2 26.3.1", "known_error": "In our tests on 28 metals, its plasma frequencies missed the measured ones by 13% in the median and were mostly too high, most of all in the magnets Fe and FeSn, at 1.7 and 2.6 times the measured."}, "notes": ["BoltzTraP2 interpolated the bands from 765 irreducible k-points. The sums over the Fermi surface are at 300 K, without spin–orbit coupling. The plasma frequency is Drude's, unscreened. All electrons are taken to have one mean free path λ, which isn't calculated. Correlations that make electrons heavier are left out.", "These are the figures of the magnetic order that is given, and can change much with that order.", "The remaining notes are on the crystal's structure and ground state.", "r²SCAN can give a metal moments that are too large, or that the real one lacks, and can choose the wrong order."], "values": {"plasma_frequency_eV": 6.51, "rms_fermi_velocity_1e5_m_per_s": 7.84, "resistivity_times_mean_free_path_1e-16_ohm_m2": 9.73, "lowest_plasma_frequency_eV": 5.66, "highest_plasma_frequency_eV": 6.89, "resistivity_times_mean_free_path_along_best_axis_1e-16_ohm_m2": 8.85, "resistivity_times_mean_free_path_along_worst_axis_1e-16_ohm_m2": 12.1}, "structure": {"cell": {"a": 4.15, "c": 20.347}, "sites": [["Mn", "3a", 0, 0, 0], ["Cu", "6c", 0, 0, 0.1271], ["Cu", "6c", 0, 0, 0.3774], ["Zn", "3b", 0, 0, 0.5], ["Zn", "6c", 0, 0, 0.2523]], "relaxed_in": "r²SCAN", "starting_structure": "a calculated one from the Alexandria database"}, "ground_state": {"method": "r²SCAN", "program": "dft", "energy_above_hull_meV_per_atom": 22, "magnetic_order": "antiferromagnetic"}, "notes_on_the_results": {"notes": ["The plasma frequency is 6.89 eV in the ab plane and 5.66 along c, with a root mean square of 6.51. On their own k-mesh, these sums have 0.33 states per eV and atom at the Fermi level.", "The resistivity times λ is 8.85 × 10⁻¹⁶ Ω m² in the ab plane and 12.1 along c, with a harmonic mean of 9.73."]}, "run_times": {"this_property": ["r²SCAN single point with band energies, 9 runs (16 atoms, 432 k-points, spin-polarised): from 10 s (bands at 49 k-points) to 99 s (bands at 320 k-points) on 16 vCPUs, summing to 8.5 min.", "BoltzTraP2, band interpolation and Boltzmann transport, 4 runs (16 atoms, 20 bands): from 14 s (49 irreducible k-points) to 23 s (765 irreducible k-points) on 4 vCPUs (Intel Xeon), summing to 76 s.", "Together these used 2.4 vCPU-hours."]}}